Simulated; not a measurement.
{"material": "amorphous Sn₃₂Zn₂₉Ga₂₅In₁₄ oxide", "family": "amorphous oxide semiconductors", "design": {"base": "Sn", "second": "Zn", "second_percent": 29, "third": "Ga", "third_percent": 25, "fourth": "In", "fourth_percent": 14}, "nominal_atomic_percent": {"Ga": 9.94, "In": 5.57, "O": 60.24, "Sn": 12.72, "Zn": 11.53}, "method": "One cell of this glass, which learned potentials quenched from the melt and DFT then relaxed. One cell's values scatter about the glass's. Springs kept the hot anions from pairing. So fast a quench leaves more disorder than a real glass has, and the composition may really crystallise or unmix. VASP then calculated the cells in r²SCAN+rVV10 at one k-point, without spin. A cell counts as relaxed if no force is over 0.15 eV/Å. A learned potential proposes how the ions follow a strain or a field, and directions in which it slides are pinned. That can leave one cell's modulus a fifth too high. The moduli are Voigt's averages, an upper bound. Neighbours are counted within 1.32 times the cation's usual distance to its three nearest anions, and their means are over the cations. The mean bond length averages each kind of bond's median. The formation energy is from the elements' crystals and molecules, whose runs had their own cutoff and k-meshes, with no correction. The electrons' responses are plain r²SCAN's. ε∞ is from our DFT code, by perturbation theory on a 3×3×3 mesh, with the cells as VASP had relaxed them. The ions' part of κ is VASP's, with Born charges from a finite field at one k-point. The spectrum is VASP's, of independent electrons on a 3×3×3 mesh, with the empty bands raised by HSE06's shift. Tauc's line is fitted where α is 30,000 to 200,000 per cm, and no gap is given where it ends well below the cells' lowest transitions. The index is at 633 nm, from our DFT code's ε∞, with that spectrum's dispersion.", "check_against_measurements": {"summary": "Against measurements on dense films and bulk glasses of oxides and oxynitrides, this method's mean error, and its root-mean-square error in a change, were: density 1% low and 5% (45 cases); Young's modulus 18% low and 21% (29 cases); index 1% high and 3% (34 cases); dielectric constant κ 3% low and 37% (76 cases); Tauc gap 13% low and 23% (31 cases, and 1 with no value). Over amorphous materials of all sorts, they were 1% high and 2% for 50 bond lengths, and 1% high and 13% for 53 coordination numbers. No formation energy or thermal conductivity was compared. Those cases had ε∞ from VASP's finite field at one k-point, so the index and κ with our DFT code's ε∞ haven't been compared with measurements.", "properties": {"density": {"bar": "met", "least_change_taken_as_resolved": "12%"}, "Young's modulus": {"bar": "missed, with an error in a change of 21% (23% among films), against a bar of 11% and 64% for predicting no change", "least_change_taken_as_resolved": "26%"}, "refractive index": {"bar": "missed, with an error in a change of 4.1% among films, against a bar of 3.5% and 19% for predicting no change", "least_change_taken_as_resolved": "7%"}, "dielectric constant κ": {"bar": "missed, with an error in a change of 37% (45% among films), against a bar of 15% and 90% for predicting no change", "least_change_taken_as_resolved": "57%"}, "mean bond length": {"bar": "missed, with an error in a change of 2.7% among films, against a bar of 2% and 22% for predicting no change", "least_change_taken_as_resolved": "4%"}, "mean coordination number": {"bar": "missed, with an error in a change of 13% (15% among films), against a bar of 10% and 69% for predicting no change", "least_change_taken_as_resolved": "17%"}}}, "atoms_in_the_cell": {"Ga": 11, "In": 5, "O": 61, "Sn": 13, "Zn": 11}, "density_g_per_cm3": 5.98, "youngs_modulus_gpa": 87.068, "mean_coordination": 4.825, "mean_bond_length_angstrom": 2.0, "formation_energy_ev_per_atom": -1.759, "static_dielectric_constant": 15.279, "refractive_index": 2.08, "bulk_modulus_gpa": 70.559, "shear_modulus_gpa": 33.634, "electronic_dielectric_constant": 4.11, "hse06_gap_between_levels_at_gamma_ev": 2.467, "failures": [], "structure_from_the_learned_potential": {"cubic_cell_side_angstrom": 10.848, "positions_angstrom": {"Ga": [[4.837, 9.752, 6.395], [1.294, 8.803, 3.853], [10.661, 10.8, 8.302], [5.38, 6.688, 2.438], [1.09, 4.719, 7.51], [9.473, 6.139, 10.58], [2.836, 7.377, 6.56], [0.108, 8.716, 10.537], [7.695, 1.289, 1.379], [4.93, 8.693, 0.181], [1.967, 2.004, 9.54]], "In": [[7.271, 10.048, 4.303], [7.901, 4.536, 4.24], [2.676, 9.585, 9.32], [5.507, 2.159, 4.07], [3.689, 4.941, 4.365]], "O": [[0.559, 7.039, 0.184], [2.465, 10.162, 4.59], [6.994, 10.828, 0.111], [1.932, 6.39, 7.841], [5.998, 1.175, 8.444], [9.519, 5.81, 4.06], [9.615, 7.647, 6.58], [3.806, 2.466, 10.171], [4.532, 3.385, 5.455], [2.485, 8.767, 2.449], [6.658, 6.964, 7.018], [6.321, 2.363, 0.677], [0.123, 1.321, 9.49], [8.795, 0.11, 5.52], [0.315, 10.783, 6.531], [8.642, 6.927, 1.236], [3.576, 0.546, 2.019], [4.166, 6.309, 5.931], [4.039, 3.247, 2.837], [6.465, 8.181, 10.159], [4.192, 0.702, 6.245], [6.056, 5.763, 3.902], [8.82, 10.302, 8.486], [4.876, 8.772, 4.803], [9.555, 2.883, 4.576], [0.473, 0.907, 2.704], [8.232, 0.362, 2.82], [1.329, 10.106, 0.149], [10.128, 4.426, 10.722], [1.229, 3.695, 2.806], [10.301, 9.135, 3.839], [9.254, 1.882, 0.633], [8.017, 4.642, 6.311], [2.053, 1.978, 4.716], [3.569, 6.341, 2.822], [5.724, 5.586, 1.023], [0.677, 9.132, 8.706], [7.691, 8.083, 3.947], [5.596, 0.188, 3.652], [2.515, 5.083, 0.534], [7.007, 3.158, 3.035], [6.729, 1.963, 5.958], [6.629, 9.921, 6.534], [0.666, 7.036, 2.886], [4.4, 10.288, 10.234], [1.675, 4.978, 5.344], [1.971, 3.767, 8.87], [1.495, 2.188, 0.576], [1.403, 7.847, 5.486], [4.868, 3.954, 8.187], [5.289, 8.532, 2.0], [8.005, 5.591, 9.369], [0.402, 3.147, 6.719], [10.292, 5.475, 7.961], [4.652, 6.156, 9.321], [9.637, 9.806, 0.52], [2.418, 0.706, 8.25], [3.505, 8.94, 7.401], [9.392, 7.826, 9.583], [8.707, 2.165, 8.11], [3.261, 7.969, 10.743]], "Sn": [[4.045, 9.816, 3.194], [3.608, 4.557, 9.774], [7.699, 0.653, 7.222], [0.011, 0.677, 0.751], [2.215, 6.975, 1.394], [2.346, 1.975, 2.527], [8.088, 9.312, 10.158], [5.109, 2.387, 7.069], [9.384, 7.499, 2.949], [5.345, 1.146, 10.335], [0.622, 3.386, 4.702], [8.447, 6.228, 7.474], [2.168, 0.551, 6.155]], "Zn": [[9.415, 2.889, 9.771], [9.871, 9.337, 5.776], [5.221, 5.77, 7.487], [6.414, 6.189, 10.184], [6.18, 7.272, 5.173], [5.646, 3.841, 1.721], [9.692, 1.014, 3.865], [0.816, 4.115, 0.9], [0.21, 7.397, 7.889], [9.278, 3.251, 6.679], [0.379, 6.349, 4.819]]}}, "structure_relaxed_by_dft": {"cubic_cell_side_angstrom": 10.834, "positions_angstrom": {"Ga": [[4.832, 9.736, 6.381], [1.286, 8.799, 3.846], [10.64, 10.802, 8.287], [5.395, 6.685, 2.433], [1.1, 4.706, 7.481], [9.45, 6.129, 10.562], [2.836, 7.37, 6.563], [0.109, 8.706, 10.53], [7.672, 1.359, 1.432], [4.918, 8.67, 0.165], [1.968, 2.007, 9.533]], "In": [[7.272, 10.021, 4.295], [7.9, 4.484, 4.216], [2.664, 9.581, 9.306], [5.481, 2.149, 4.07], [3.68, 4.938, 4.358]], "O": [[0.547, 7.018, 0.191], [2.472, 10.155, 4.581], [6.991, 10.832, 0.141], [1.936, 6.38, 7.851], [5.989, 1.162, 8.429], [9.492, 5.796, 4.05], [9.628, 7.608, 6.547], [3.809, 2.462, 10.16], [4.486, 3.373, 5.458], [2.478, 8.767, 2.429], [6.656, 6.976, 7.011], [6.326, 2.406, 0.626], [0.116, 1.33, 9.488], [8.79, 0.109, 5.525], [0.319, 10.77, 6.513], [8.606, 6.923, 1.225], [3.608, 0.559, 2.01], [4.169, 6.295, 5.924], [4.034, 3.244, 2.83], [6.461, 8.172, 10.128], [4.191, 0.709, 6.234], [6.052, 5.709, 3.889], [8.799, 10.292, 8.484], [4.863, 8.742, 4.79], [9.538, 2.872, 4.556], [0.49, 0.881, 2.712], [8.23, 0.346, 2.818], [1.33, 10.108, 0.15], [10.111, 4.419, 10.71], [1.231, 3.697, 2.805], [10.269, 9.14, 3.83], [9.245, 1.901, 0.656], [7.998, 4.624, 6.288], [2.046, 1.98, 4.697], [3.572, 6.336, 2.817], [5.715, 5.58, 1.005], [0.668, 9.129, 8.695], [7.653, 8.053, 3.898], [5.588, 0.179, 3.671], [2.51, 5.076, 0.537], [7.007, 3.093, 2.998], [6.726, 1.98, 5.947], [6.627, 9.905, 6.521], [0.657, 7.032, 2.891], [4.397, 10.274, 10.205], [1.653, 4.986, 5.354], [1.991, 3.763, 8.839], [1.498, 2.184, 0.588], [1.406, 7.855, 5.489], [4.901, 3.955, 8.192], [5.287, 8.529, 1.991], [7.998, 5.564, 9.339], [0.416, 3.106, 6.705], [10.276, 5.443, 7.924], [4.634, 6.172, 9.309], [9.621, 9.788, 0.54], [2.406, 0.711, 8.228], [3.5, 8.934, 7.399], [9.376, 7.82, 9.564], [8.688, 2.16, 8.108], [3.236, 7.957, 10.725]], "Sn": [[4.042, 9.798, 3.184], [3.61, 4.557, 9.766], [7.683, 0.654, 7.209], [10.833, 0.682, 0.76], [2.207, 6.962, 1.398], [2.349, 1.97, 2.521], [8.071, 9.314, 10.161], [5.104, 2.389, 7.067], [9.369, 7.488, 2.934], [5.349, 1.142, 10.326], [0.615, 3.389, 4.691], [8.435, 6.209, 7.446], [2.166, 0.561, 6.137]], "Zn": [[9.389, 2.888, 9.762], [9.877, 9.32, 5.787], [5.227, 5.769, 7.484], [6.411, 6.173, 10.151], [6.162, 7.236, 5.161], [5.628, 3.838, 1.712], [9.695, 0.982, 3.877], [0.81, 4.112, 0.903], [0.21, 7.378, 7.911], [9.276, 3.241, 6.679], [0.329, 6.37, 4.869]]}}, "run_times": ["r²SCAN response to a field in our DFT code, 4 runs (101 to 103 atoms): 29 to 36 s each on one H100."]}